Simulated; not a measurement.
{"formula": "RuSi2", "space_group": "Cmce", "property": "infrared spectrum", "method": {"name": "r²SCAN, from the harmonic vibrations at Γ and the Born charges", "program": "dft", "known_error": "In our tests of r²SCAN on 200 measured infrared and Raman lines of 41 crystals, half of the frequencies were within 1.6% and nine in ten within 7%, soft ones worst, but no intensity was compared with a measurement."}, "notes": ["By symmetry, the optical modes are 9Ag + 9B1g + 9B2g + 9B3g, seen in Raman spectra alone; 9B1u + 9B2u + 7B3u, seen in infrared spectra alone; and 8Au, seen in neither.", "Only a few kinds of bond are examined in naming a mode's motion, so it may also stretch others.", "The lines are at their harmonic, transverse frequencies. Stability away from Γ wasn't calculated. Intensities are areas, averaged over directions and for a mole of the formula as it's written. A relative one has the largest as 100, and is null where symmetry forbids the line. Brackets give the direction of the field that is absorbed. Only the main shares of the kinetic energy are given.", "The remaining notes are on the crystal's structure and ground state.", "In an intermetallic compound, boride, carbide or silicide of a transition metal, the gap in r²SCAN can be too wide as well as too narrow."], "caution": "Some of these results are doubtful; see the notes after them.", "values": {"infrared_active_lines": 25, "strongest_line_cm-1": 283, "its_intensity_km_per_mol": 992, "total_intensity_km_per_mol": 3786, "highest_polar_longitudinal_frequency_cm-1": 474, "lines": [{"frequency_cm-1": 145, "symmetry": "B2g", "relative_intensity": null, "raman_active": true, "kinetic_energy": "Ru 76%, Si 24%"}, {"frequency_cm-1": 152, "symmetry": "B1u (∥ c)", "relative_intensity": 0, "raman_active": false, "kinetic_energy": "Ru 83%, Si 17%"}, {"frequency_cm-1": 155, "symmetry": "Ag", "relative_intensity": null, "raman_active": true, "kinetic_energy": "Ru 80%, Si 20%"}, {"frequency_cm-1": 160, "symmetry": "B1g", "relative_intensity": null, "raman_active": true, "kinetic_energy": "Ru 78%, Si 22%"}, {"frequency_cm-1": 163, "symmetry": "B3g", "relative_intensity": null, "raman_active": true, "kinetic_energy": "Ru 85%, Si 15%"}, {"frequency_cm-1": 169, "symmetry": "B1g", "relative_intensity": null, "raman_active": true, "kinetic_energy": "Ru 67%, Si 33%"}, {"frequency_cm-1": 170, "symmetry": "Au", "relative_intensity": null, "raman_active": false, "kinetic_energy": "Ru 76%, Si 24%"}, {"frequency_cm-1": 175, "symmetry": "Ag", "relative_intensity": null, "raman_active": true, "kinetic_energy": "Ru 82%, Si 18%"}, {"frequency_cm-1": 201, "symmetry": "Au", "relative_intensity": null, "raman_active": false, "kinetic_energy": "Ru 79%, Si 21%"}, {"frequency_cm-1": 206, "symmetry": "B2u (∥ b)", "relative_intensity": 0, "raman_active": false, "kinetic_energy": "Ru 93%"}, {"frequency_cm-1": 207, "symmetry": "Ag", "relative_intensity": null, "raman_active": true, "kinetic_energy": "Ru 90%"}, {"frequency_cm-1": 223, "symmetry": "B3g", "relative_intensity": null, "raman_active": true, "kinetic_energy": "Ru 76%, Si 24%"}, {"frequency_cm-1": 223, "symmetry": "B1u (∥ c)", "relative_intensity": 0, "raman_active": false, "kinetic_energy": "Ru 94%"}, {"frequency_cm-1": 232, "symmetry": "B1g", "relative_intensity": null, "raman_active": true, "kinetic_energy": "Ru 84%, Si 16%"}, {"frequency_cm-1": 233, "symmetry": "B2g", "relative_intensity": null, "raman_active": true, "kinetic_energy": "Ru 93%"}, {"frequency_cm-1": 236, "symmetry": "B2u (∥ b)", "relative_intensity": 0, "raman_active": false, "kinetic_energy": "Ru 90%"}, {"frequency_cm-1": 242, "symmetry": "B2u (∥ b)", "relative_intensity": 0, "raman_active": false, "kinetic_energy": "Ru 95%"}, {"frequency_cm-1": 244, "symmetry": "B1u (∥ c)", "relative_intensity": 3, "raman_active": false, "kinetic_energy": "Ru 95%"}, {"frequency_cm-1": 245, "symmetry": "B2g", "relative_intensity": null, "raman_active": true, "kinetic_energy": "Ru 66%, Si 34%"}, {"frequency_cm-1": 245, "symmetry": "B3u (∥ a)", "relative_intensity": 0, "raman_active": false, "kinetic_energy": "Si 94%"}, {"frequency_cm-1": 251, "symmetry": "B3g", "relative_intensity": null, "raman_active": true, "kinetic_energy": "Ru 73%, Si 27%"}, {"frequency_cm-1": 252, "symmetry": "B1g", "relative_intensity": null, "raman_active": true, "kinetic_energy": "Si 97%"}, {"frequency_cm-1": 253, "symmetry": "B3u (∥ a)", "relative_intensity": 6, "raman_active": false, "kinetic_energy": "Ru 67%, Si 33%"}, {"frequency_cm-1": 257, "symmetry": "Ag", "relative_intensity": null, "raman_active": true, "kinetic_energy": "Si 95%"}, {"frequency_cm-1": 260, "symmetry": "Au", "relative_intensity": null, "raman_active": false, "kinetic_energy": "Si 100%"}, {"frequency_cm-1": 261, "symmetry": "B3u (∥ a)", "relative_intensity": 0, "raman_active": false, "kinetic_energy": "Si 94%"}, {"frequency_cm-1": 266, "symmetry": "B2g", "relative_intensity": null, "raman_active": true, "kinetic_energy": "Si 64%, Ru 36%"}, {"frequency_cm-1": 271, "symmetry": "B1g", "relative_intensity": null, "raman_active": true, "kinetic_energy": "Si 68%, Ru 32%"}, {"frequency_cm-1": 277, "symmetry": "Au", "relative_intensity": null, "raman_active": false, "kinetic_energy": "Si 65%, Ru 35%"}, {"frequency_cm-1": 283, "symmetry": "B3u (∥ a)", "relative_intensity": 100, "raman_active": false, "kinetic_energy": "Si 59%, Ru 41%", "motion": "stretches Ru–Si"}, {"frequency_cm-1": 286, "symmetry": "B3g", "relative_intensity": null, "raman_active": true, "kinetic_energy": "Si 60%, Ru 40%"}, {"frequency_cm-1": 289, "symmetry": "B1u (∥ c)", "relative_intensity": 86, "raman_active": false, "kinetic_energy": "Si 74%, Ru 26%", "motion": "stretches Ru–Si"}, {"frequency_cm-1": 297, "symmetry": "B2u (∥ b)", "relative_intensity": 95, "raman_active": false, "kinetic_energy": "Si 70%, Ru 30%", "motion": "stretches Ru–Si"}, {"frequency_cm-1": 308, "symmetry": "B1g", "relative_intensity": null, "raman_active": true, "kinetic_energy": "Si 99%"}, {"frequency_cm-1": 315, "symmetry": "B2g", "relative_intensity": null, "raman_active": true, "kinetic_energy": "Si 86%", "motion": "stretches Ru–Si and Si–Si"}, {"frequency_cm-1": 327, "symmetry": "B3u (∥ a)", "relative_intensity": 5, "raman_active": false, "kinetic_energy": "Si 86%"}, {"frequency_cm-1": 336, "symmetry": "B1g", "relative_intensity": null, "raman_active": true, "kinetic_energy": "Si 84%, Ru 16%", "motion": "stretches Ru–Si"}, {"frequency_cm-1": 336, "symmetry": "B1u (∥ c)", "relative_intensity": 16, "raman_active": false, "kinetic_energy": "Si 90%"}, {"frequency_cm-1": 337, "symmetry": "B2g", "relative_intensity": null, "raman_active": true, "kinetic_energy": "Si 93%", "motion": "stretches Ru–Si"}, {"frequency_cm-1": 338, "symmetry": "Ag", "relative_intensity": null, "raman_active": true, "kinetic_energy": "Si 78%, Ru 22%", "motion": "stretches Ru–Si"}, {"frequency_cm-1": 344, "symmetry": "Au", "relative_intensity": null, "raman_active": false, "kinetic_energy": "Si 96%", "motion": "stretches Ru–Si"}, {"frequency_cm-1": 348, "symmetry": "B2u (∥ b)", "relative_intensity": 3, "raman_active": false, "kinetic_energy": "Si 96%"}, {"frequency_cm-1": 351, "symmetry": "B2u (∥ b)", "relative_intensity": 5, "raman_active": false, "kinetic_energy": "Si 97%", "motion": "stretches Ru–Si"}, {"frequency_cm-1": 355, "symmetry": "B3g", "relative_intensity": null, "raman_active": true, "kinetic_energy": "Si 89%"}, {"frequency_cm-1": 358, "symmetry": "B1u (∥ c)", "relative_intensity": 0, "raman_active": false, "kinetic_energy": "Si 94%"}, {"frequency_cm-1": 360, "symmetry": "Au", "relative_intensity": null, "raman_active": false, "kinetic_energy": "Si 97%", "motion": "stretches Ru–Si and Si–Si"}, {"frequency_cm-1": 361, "symmetry": "B3u (∥ a)", "relative_intensity": 0, "raman_active": false, "kinetic_energy": "Si 100%", "motion": "stretches Ru–Si"}, {"frequency_cm-1": 365, "symmetry": "B2g", "relative_intensity": null, "raman_active": true, "kinetic_energy": "Si 98%", "motion": "stretches Si–Si and Ru–Si"}, {"frequency_cm-1": 366, "symmetry": "B1g", "relative_intensity": null, "raman_active": true, "kinetic_energy": "Si 88%", "motion": "stretches Ru–Si"}, {"frequency_cm-1": 370, "symmetry": "Ag", "relative_intensity": null, "raman_active": true, "kinetic_energy": "Si 87%", "motion": "stretches Ru–Si"}, {"frequency_cm-1": 381, "symmetry": "B2g", "relative_intensity": null, "raman_active": true, "kinetic_energy": "Si 96%", "motion": "stretches Ru–Si and Si–Si"}, {"frequency_cm-1": 384, "symmetry": "B2g", "relative_intensity": null, "raman_active": true, "kinetic_energy": "Si 98%", "motion": "stretches Si–Si and Ru–Si"}, {"frequency_cm-1": 384, "symmetry": "Ag", "relative_intensity": null, "raman_active": true, "kinetic_energy": "Si 98%", "motion": "stretches Si–Si"}, {"frequency_cm-1": 391, "symmetry": "B1u (∥ c)", "relative_intensity": 12, "raman_active": false, "kinetic_energy": "Si 89%", "motion": "stretches Ru–Si"}, {"frequency_cm-1": 393, "symmetry": "B3g", "relative_intensity": null, "raman_active": true, "kinetic_energy": "Si 99%", "motion": "stretches Ru–Si and Si–Si"}, {"frequency_cm-1": 395, "symmetry": "B1g", "relative_intensity": null, "raman_active": true, "kinetic_energy": "Si 94%", "motion": "stretches Si–Si and Ru–Si"}, {"frequency_cm-1": 399, "symmetry": "Au", "relative_intensity": null, "raman_active": false, "kinetic_energy": "Si 98%", "motion": "stretches Si–Si and Ru–Si"}, {"frequency_cm-1": 402, "symmetry": "B3g", "relative_intensity": null, "raman_active": true, "kinetic_energy": "Si 97%", "motion": "stretches Si–Si"}, {"frequency_cm-1": 403, "symmetry": "B1u (∥ c)", "relative_intensity": 5, "raman_active": false, "kinetic_energy": "Si 94%", "motion": "stretches Si–Si and Ru–Si"}, {"frequency_cm-1": 415, "symmetry": "B2u (∥ b)", "relative_intensity": 1, "raman_active": false, "kinetic_energy": "Si 93%", "motion": "stretches Si–Si and Ru–Si"}, {"frequency_cm-1": 420, "symmetry": "B2u (∥ b)", "relative_intensity": 25, "raman_active": false, "kinetic_energy": "Si 92%", "motion": "stretches Ru–Si and Si–Si"}, {"frequency_cm-1": 428, "symmetry": "B3g", "relative_intensity": null, "raman_active": true, "kinetic_energy": "Si 95%", "motion": "stretches Ru–Si and Si–Si"}, {"frequency_cm-1": 431, "symmetry": "B1u (∥ c)", "relative_intensity": 12, "raman_active": false, "kinetic_energy": "Si 95%", "motion": "stretches Ru–Si"}, {"frequency_cm-1": 433, "symmetry": "Ag", "relative_intensity": null, "raman_active": true, "kinetic_energy": "Si 94%", "motion": "stretches Si–Si and Ru–Si"}, {"frequency_cm-1": 447, "symmetry": "Au", "relative_intensity": null, "raman_active": false, "kinetic_energy": "Si 99%"}, {"frequency_cm-1": 460, "symmetry": "B2u (∥ b)", "relative_intensity": 2, "raman_active": false, "kinetic_energy": "Si 95%", "motion": "stretches Si–Si and Ru–Si"}, {"frequency_cm-1": 461, "symmetry": "B3g", "relative_intensity": null, "raman_active": true, "kinetic_energy": "Si 93%", "motion": "stretches Ru–Si and Si–Si"}, {"frequency_cm-1": 463, "symmetry": "B3u (∥ a)", "relative_intensity": 1, "raman_active": false, "kinetic_energy": "Si 99%", "motion": "stretches Si–Si and Ru–Si"}, {"frequency_cm-1": 476, "symmetry": "Ag", "relative_intensity": null, "raman_active": true, "kinetic_energy": "Si 99%", "motion": "stretches Si–Si"}]}, "structure": {"cell": {"a": 10.136, "b": 8.071, "c": 8.172}, "sites": [["Ru", "8d", 0.2148, 0, 0], ["Ru", "8f", 0, 0.1887, 0.1829], ["Si", "16g", 0.1269, 0.0508, 0.7248], ["Si", "16g", 0.1277, 0.2227, 0.4441]], "relaxed_in": "r²SCAN", "starting_structure": "a calculated one from the Materials Project"}, "ground_state": {"method": "r²SCAN", "program": "dft", "energy_above_hull_meV_per_atom": 0, "magnetic_order": "none"}, "notes_on_the_results": {"notes": ["The second strongest line, at 297 cm⁻¹, is 95% as strong as the strongest, so a small error could make them change places.", "The Born charges, as means over directions and each element's atoms, are −6.81 for Ru and 3.40 for Si."]}, "run_times": {"this_property": ["r²SCAN DFPT Γ-point phonons, permittivity and Born charges with their ground state (24 atoms, 128 k-points, further k-points of its own for the field's response): 9 s on one H100 GPU."]}}